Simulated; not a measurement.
{"formula": "ScInSnCl6", "space_group": "P312", "property": "relaxed structure and formation energy", "method": {"name": "r²SCAN+rVV10", "program": "dft"}, "notes": ["A learned potential took the relaxation's first steps, and DFT finished it. No distortion of lower symmetry was looked for, except any that an order of spins or orbitals brings, so the crystal may be unstable against one.", "The values with spin–orbit coupling rest on a further run, with no atom moved. All the others leave it out.", "The hull is built from a list of measured and predicted phases of these elements, in the same method. Most of those were relaxed by a learned potential and then loosely by DFT, which in a few left the potential's cell as it was.", "In our tests the cohesive energies of 22 transition metals missed by 0.4 eV per atom on average, and a compound carries its elements' errors in proportion.", "Our list of phases has no other structure of this formula, so none was compared.", "The gap of a halide in r²SCAN+rVV10 is typically 25 to 35% too narrow, by our tests."], "values": {"formation_energy_eV_per_atom": -1.708, "energy_above_hull_meV_per_atom": 57, "cohesive_energy_eV_per_atom": 3.73, "band_gap_eV": 2.74, "gap_is_direct": false, "least_direct_gap_eV": 2.85, "density_g_per_cm3": 3.01, "volume_Å3_per_atom": 30.1, "magnetic_order": "none", "formation_energy_with_spin_orbit_eV_per_atom": -1.702, "band_gap_with_spin_orbit_eV": 2.72, "least_direct_gap_with_spin_orbit_eV": 2.83, "dimensions_of_bonding": 3, "is_polar": false, "nearest_neighbours_Å": {"Sc–Cl": 2.5, "Sn–Cl": 2.82, "In–Cl": 3.12}, "neighbours": {"Sc": "6 Cl at 2.50 Å [ScCl₆ octahedron, angles 87 to 94°]", "In": "6 Cl at 3.12 Å [InCl₆ octahedron, angles 82 to 93°]", "Sn": "6 Cl at 2.82 Å [SnCl₆ octahedron, angles 75 to 96°]", "Cl": "1 Sc at 2.50 Å, 1 Sn at 2.82 Å and 1 In at 3.12 Å"}, "lowest_mixture_of_other_formulas": [{"formula": "InCl3", "space_group": "C2/m", "share_of_atoms": 0.444, "formation_energy_eV_per_atom": -1.461, "structure_is_by_analogy": true}, {"formula": "ScCl3", "space_group": "R-3", "share_of_atoms": 0.444, "formation_energy_eV_per_atom": -2.51, "structure_is_from": "the Materials Project"}, {"formula": "Sn", "share_of_atoms": 0.111}], "energy_above_that_mixture_meV_per_atom": 57}, "structure": {"cell": {"a": 7.017, "c": 6.353}, "sites": [["Sc", "1a", 0, 0, 0], ["In", "1d", "1/3", "2/3", 0.5], ["Sn", "1e", "2/3", "1/3", 0], ["Cl", "6l", 0.2987, 0.0193, 0.229]], "relaxed_in": "r²SCAN+rVV10", "before_relaxation": {"source": "a calculated one from the Alexandria database", "space_group": "P312", "cell": {"a": 7.072, "c": 6.74}, "sites": [["Sc", "1a", 0, 0, 0], ["In", "1d", "1/3", "2/3", 0.5], ["Sn", "1e", "2/3", "1/3", 0], ["Cl", "6l", 0.2975, 0.0152, 0.2165]]}}, "notes_on_the_results": {"notes": ["Through its 6 Cl, Sc shares edges with 3 Sn, and corners with 6 In. Through its 6 Cl, In shares corners with 6 Sc and 6 Sn. Through its 6 Cl, Sn shares edges with 3 Sc, and corners with 6 In.", "The formation energy is relative to hcp Sc (ferromagnetic in r²SCAN+rVV10, unlike the real metal; the moments lower that metal by about 40 meV per Sc atom), fcc In, grey Sn and Cl₂ molecules.", "No moments survive from a start with parallel spins.", "The band gap is indirect, from Γ to a point near k = (0.39, −0.17, 0.43). The least direct gap lies at a point near k = (0, 0, 0.14). Here k is in the reciprocal axes of the conventional cell."], "on_the_method": {"known_error": "On compounds with a large volume per atom in our tests, it missed measured formation enthalpies by 0.06 eV per atom and volumes by 1.7% on average. Its competing phases and elements may have used any of our builds. Put on one zero, their energies agreed within 0.13 meV per atom in nine of ten, but about one magnetic run in fifty ended in another state."}}, "run_times": {"relaxation_and_ground_state": ["The learned potential PET-MAD, first guess at the structure, which DFT may not use (9 atoms): 13 s on 4 vCPUs (Intel Xeon).", "r²SCAN+rVV10 single point, 2 runs (9 atoms): 11 s (3×3×3 k-mesh) and 26 s (4×4×4 k-mesh, spin-polarised) on 4 vCPUs (Intel Xeon).", "r²SCAN+rVV10 relaxation (9 atoms, 4×4×4 k-mesh, 7 steps): 36 s on 4 vCPUs (Intel Xeon).", "r²SCAN+rVV10 relaxation (9 atoms, 150 k-points, 2 steps): 13 s on 16 vCPUs (Intel Xeon).", "r²SCAN+rVV10 single point with band energies, 2 runs (9 atoms, 4×4×4 k-mesh): 21 s (bands at 49 k-points) and 30 s (bands at 27 k-points) on 4 vCPUs (Intel Xeon).", "r²SCAN+rVV10+SOC single point with band energies (9 atoms, 3×3×3 k-mesh, bands at 10 k-points): 8 s on 16 vCPUs (Intel Xeon).", "Together these used 15 vCPU-minutes."]}}